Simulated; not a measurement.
{"formula": "BaMg3TiN4", "space_group": "Cm", "property": "point defect", "of": {"defect": "C on N's site", "site": ["N", "2a", 0.62, 0, 0.3696]}, "method": {"name": "r²SCAN supercell at one k-point, searched from several starting structures in PBEsol, corrected for its size, and set against HSE06's band edges", "program": "VASP 6.6.1, with our DFT code for the band edges and the permittivity, and pydefect 0.10.1 for the correction", "known_error": "Twenty-four acceptors' levels were 0.26 eV from measured ones on average, and mostly too deep; formation energies were 0.5 eV off for Schottky and Frenkel pairs, nearly all in halides, and a like calculation of neutral oxygen vacancies was 0.8 eV off."}, "notes": ["N₂ is taken as no richer than at 1000 K and 1 bar, and all else is at 0 K.", "Each charge's spin was chosen at a k-point that splits degenerate levels, and in PBEsol unless another came close there, so a higher one may be the true one. Only the nearest neighbours are listed, so longer bonds may be left out. HSE06 often makes so wide a gap too narrow, by a few tenths of an eV or, in the widest, by over 2 eV, so levels may lie further from one edge or both than is given, and one just inside the true gap may be missed. The edges' error also passes into the formation energies of charged states, and of those with a shallow or localised carrier.", "The remaining notes are on the crystal's structure and ground state.", "The gap in r²SCAN is typically 20 to 30% too narrow, by our tests."], "structure": {"cell": {"a": 11.807, "b": 3.516, "c": 8.434, "beta": 134.28}, "sites": [["Ba", "2a", 0, 0, 0], ["Mg", "2a", 0.1848, 0, 0.5553], ["Mg", "2a", 0.3748, 0, 0.1948], ["Mg", "2a", 0.651, 0, 0.8303], ["Ti", "2a", 0.8204, 0, 0.4572], ["N", "2a", 0.2541, 0, 0.8546], ["N", "2a", 0.4044, 0, 0.6183], ["N", "2a", 0.62, 0, 0.3696], ["N", "2a", 0.7781, 0, 0.1967]], "relaxed_in": "r²SCAN", "starting_structure": "a calculated one, made by putting other elements into a structure from the Materials Project or the Crystallography Open Database and relaxing it with the learned potential PET-OMat"}, "values": {"host_band_gap_eV": 3.33, "stable_charges": [1, 0, -1], "transition_levels": [{"charges": "+1/0", "above_valence_band_eV": 0.54, "below_conduction_band_eV": 2.78}, {"charges": "0/-1", "above_valence_band_eV": 1.26, "below_conduction_band_eV": 2.07}], "formation_energy_with_fermi_level_at_valence_band_top_eV": {"+1": 1.55, "0": 2.1, "-1": 3.35}, "formation_energy_with_fermi_level_in_mid_gap_eV": 1.69, "growth_for_these_energies": {"favours_the_defect": "most", "chemical_potentials_from_elements_at_0_K_eV": {"C": -0.19, "N": -2.13}, "in_equilibrium_with": ["solid Mg₃N₂ from the Materials Project", "solid Ba₂C₃ from our own calculations", "solid BaMg₂ from the Materials Project", "solid MgTi₃CN₃ from our own calculations"]}, "unpaired_electrons": {"+1": 2, "0": 1, "-1": 0}, "capture_of_a_carrier": {"charge_before": 0, "captures": "electron", "zero_phonon_line_eV": 2.07, "relaxation_energy_eV": 0.51, "mean_phonon_energy_meV": 62, "huang_rhys_factor": 8.3, "classical_barrier_to_nonradiative_capture_eV": 1.18, "emission_peak_if_radiative_eV": 1.56, "emission_width_at_300_K_eV": 0.46}}, "ground_state": {"method": "r²SCAN", "program": "our DFT code", "energy_above_hull_meV_per_atom": 0, "magnetic_order": "none"}, "notes_on_the_results": {"notes": ["Charges from +1 to −1 were calculated, in a supercell of 72 atoms whose images lie 11.0 Å apart. There, at one mean-value k-point, away from Γ, VASP relaxed eleven defect structures with PBEsol, and then, with r²SCAN, the best at each charge that the defect held. A relaxation stops, often at its first step in the second functional, once it is predicted to gain under 4 meV more in the first or 8 meV in the second, and that gain is counted. One that runs out of steps may have up to 50 meV left. The size correction (after Kumagai and Oba) uses a static permittivity of 14.8 to 17.2 by axis. Of three sites it is on the one that is lowest at a charge of −1, by 0.20 and 0.59 eV in PBEsol. Its other charges were started only there, and on another site its levels may differ. Of the four sites that N has, only three were calculated.", "Aligned by the mean electrostatic potential, HSE06's valence-band top lies 0.51 eV below r²SCAN's, and its conduction-band bottom 0.21 eV above r²SCAN's, whose gap is 2.61 eV with the supercell's settings. Unless it is said below, a deep level stays put while those edges move, so its depth changes by that edge's shift.", "At a charge of −1, it has 1 Ti at 1.94 Å and 3 Mg at 2.14 to 2.18 Å, where N had 1 Ti at 1.93 Å and 3 Mg at 2.11 to 2.14 Å. At a charge of 0, with one unpaired electron and 50% of the atoms' spin on one C, it has 1 Ti at 2.04 Å, 3 Mg at 2.17 to 2.20 Å and 2 Ba at 2.96 Å, where N had 1 Ti at 1.93 Å, 3 Mg at 2.11 to 2.14 Å and 2 Ba at 2.94 Å. At a charge of +1, with two unpaired electrons and 48% of the atoms' spin on one C, it has 1 Ti at 2.12 Å, 3 Mg at 2.22 to 2.25 Å and 2 Ba at 2.98 Å, where N had 1 Ti at 1.93 Å, 3 Mg at 2.11 to 2.14 Å and 2 Ba at 2.94 Å.", "At a charge of 0 the defect can capture an electron from the conduction-band bottom, which frees 2.07 eV. The atoms then move, by 1.6 amu^½ Å in mass-weighted distance, and give 0.51 eV to phonons, so the emission peaks at 1.56 eV. Of that relaxation, 0.20 eV is the correction for the cell's size, mostly for the ions' polarisation beyond it. The motion and its forces are only those within the cell. By the forces that set off that motion, the phonons' mean energy is 62 meV, and so the Huang–Rhys factor is 8.3. That makes the band 0.42 eV wide at half its height in the cold, and 0.46 eV at 300 K. The two states' parabolas cross 1.2 eV up, which is the classical barrier to capture without light. Any error in HSE06's gap passes into these energies. Stiff modes rule the phonons' mean energy, so the Huang–Rhys factor is a lower bound. In our tests in GaN, this method's emission peaks were 0.15 to 0.9 eV too low."]}, "run_times": {"this_property": ["Our DFT code, r²SCAN single point (9 atoms, 81 k-points): 16 s on 4 vCPUs (Intel Xeon).", "Our DFT code, HSE06 single point with band energies (9 atoms, 81 k-points, bands at 8 k-points): 83 s on 16 vCPUs (AMD EPYC).", "Our DFT code, r²SCAN single point with band energies (9 atoms, 192 k-points, bands at 4 k-points): 18 s on 4 vCPUs (Intel Xeon).", "Our DFT code, r²SCAN DFPT Γ-point phonons, permittivity and Born charges with their ground state (9 atoms, 144 k-points, further k-points of its own for the field's response): 22 s on 16 vCPUs (AMD EPYC).", "pydefect, finite-size charge corrections, 19 runs: 1 to 4 s each on 4 vCPUs (AMD EPYC), summing to 43 s.", "Its runs, timed or not, include those on the perfect crystal, and any on an element, but not those behind its hull of competing phases."]}}